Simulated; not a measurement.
{"formula": "ZnNi2O4", "space_group": "I4_1/amd", "property": "relaxed structure and formation energy", "method": {"name": "r²SCAN+U (U = 2.4 eV on Ni)", "program": "dft", "known_error": "On oxides and halides with a U in our tests, it missed measured formation enthalpies by 0.03 eV per atom and volumes by 1% on average. Its competing phases and elements may have used any of our builds. Put on one zero, their energies agreed within 0.13 meV per atom in nine of ten, but about one magnetic run in fifty ended in another state."}, "notes": ["A learned potential took the relaxation's first steps, and DFT finished it. No distortion of lower symmetry was looked for, except any that an order of spins or orbitals brings, so the crystal may be unstable against one.", "The hull is built from a list of measured and predicted phases of these elements, in the same method. Most of those were relaxed by a learned potential and then loosely by DFT, which in a few left the potential's cell as it was.", "The energies of the metals with a U, and of O₂, F₂ and Cl₂, each have a shift that is fitted to measured formation enthalpies.", "The formation energy is relative to hcp Zn, Ni's fitted energy and O₂'s fitted energy.", "The relaxed crystal is itself among the listed phases, one from the Materials Project.", "In our tests on oxides, the gap in r²SCAN with a U missed measured ones by 0.5 eV on average, and was about as often too wide as too narrow.", "r²SCAN+U can choose the wrong magnetic order, or give one to a crystal that really has none.", "With a U, an order of the d orbitals can distort a crystal far more than it really does."], "caution": "Some of these results are doubtful; see the notes after them.", "structure": {"origin_choice": 2, "cell": {"a": 5.602, "c": 8.801}, "sites": [["Zn", "4a", 0, 0.75, 0.125], ["Ni", "8d", 0, 0, 0.5], ["O", "16h", 0, 0.0241, 0.2618]], "relaxed_in": "r²SCAN+U (U = 2.4 eV on Ni)", "before_relaxation": {"source": "a calculated one from the Materials Project", "space_group": "Fd-3m", "origin_choice": 2, "cell": {"a": 8.183}, "sites": [["Zn", "8a", 0.125, 0.125, 0.125], ["Ni", "16d", 0.5, 0.5, 0.5], ["O", "32e", 0.2629, 0.2629, 0.2629]]}}, "values": {"formation_energy_eV_per_atom": -1.219, "energy_above_hull_meV_per_atom": 0, "band_gap_eV": 0.06, "gap_is_direct": false, "least_direct_gap_eV": 0.46, "density_g_per_cm3": 5.93, "volume_Å3_per_atom": 9.86, "magnetic_order": "ferromagnetic", "kind_of_order_is_decided_in_this_method": false, "net_moment_μB_per_formula_unit": 2.0, "dimensions_of_bonding": 3, "is_polar": false, "nearest_neighbours_Å": {"Ni–O": 1.89, "Zn–O": 1.95}, "neighbours": {"Zn": "4 O at 1.95 Å [ZnO₄ tetrahedron, angles 104 to 112°]", "Ni": "6 O (4 at 1.89 and 2 at 2.10 Å) [NiO₆ octahedron, uneven bonds, angles 84 to 96°]", "O": "3 Ni (2 at 1.89 and 1 at 2.10 Å) and 1 Zn at 1.95 Å"}, "shortest_distances_of_other_pairs_Å": {"Ni–Ni": 2.8, "Zn–Ni": 3.32, "Zn–Zn": 3.56}, "lowest_mixture_of_other_formulas": [{"formula": "Ni7O8", "space_group": "Fm-3m", "share_of_atoms": 0.612, "formation_energy_eV_per_atom": -1.166, "structure_is_from": "our own calculations"}, {"formula": "ZnO", "space_group": "P6_3mc", "share_of_atoms": 0.286, "formation_energy_eV_per_atom": -1.71, "structure_is_from": "the Materials Project"}, {"formula": "O2", "share_of_atoms": 0.102}], "energy_above_that_mixture_meV_per_atom": -17}, "notes_on_the_results": {"notes": ["The crystal's relaxation began in space group Fd-3m with 14 atoms in the primitive cell, and didn't keep that symmetry.", "Through its 4 O, Zn shares corners with 12 Ni. Through its 6 O, Ni shares edges with 6 Ni, and corners with 6 Zn.", "Another structure of this formula, one from the Materials Project in space group I4_1/a, lies 3 meV per atom below the crystal, which counts as a tie, and has nearly the same volume.", "The magnetic order is undecided, since the lowest states are too close to rank with confidence.", "Occupations of the d shells' natural orbitals, out of 1 for each spin, with U = 2.4 eV on Ni: Ni, majority 1.00 × 3, 0.99, 0.60 and minority 1.00 × 3, 0.35, 0.23.", "The electrons with a U may settle in several states, and this is the lowest that a search found in this cell. The orbitals with a U have less symmetry than the starting structure, and the atoms were free to follow.", "The band gap is indirect, from Γ to a point near k = (0.44, 0.43, 0.57). Both edges of the gap belong to the majority spin. The least direct gap within one spin lies at a point near k = (0.4, 0.4, 0.5). Here k is in the reciprocal axes of the conventional cell."]}, "run_times": {"relaxation_and_ground_state": ["The learned potential PET-OMat, first guess at the structure, which DFT may not use (14 atoms): 15 s on 4 vCPUs (AMD EPYC).", "r²SCAN+U single point, 25 runs (14 atoms): from 7 s (6×6×6 k-mesh, light settings) to 26 s (4×4×4 k-mesh, spin-polarised) on 4 vCPUs (AMD EPYC), summing to 5.7 min.", "r²SCAN+U single point, 15 runs (spin-polarised): from 11 s (28 atoms, 108 k-points, light settings) to 26 s (14 atoms, 9×9×9 k-mesh) on 16 vCPUs (AMD EPYC), summing to 4.1 min.", "r²SCAN+U search for the lowest filling of the orbitals, 4 runs (14 atoms, 16 k-points, spin-polarised, light settings): 5 to 9 s each on 4 vCPUs (AMD EPYC), summing to 32 s.", "r²SCAN+U relaxation, 8 runs (spin-polarised): from 10 s (14 atoms, 7×7×7 k-mesh, 5 steps) to 75 s (28 atoms, 150 k-points, 10 steps) on 16 vCPUs (AMD EPYC), summing to 4.3 min.", "r²SCAN+U single point with band energies, 4 runs (14 atoms, 9×9×9 k-mesh, spin-polarised): from 13 s (bands at 17 k-points) to 22 s (bands at 156 k-points) on 16 vCPUs (AMD EPYC), summing to 71 s.", "Together these used 3.0 vCPU-hours."]}}